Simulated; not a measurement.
{"formula": "Nd5Ir2", "space_group": "C2/c", "property": "relaxed structure and formation energy", "method": {"name": "r²SCAN", "program": "our DFT code", "known_error": "On compounds of trivalent lanthanides with 4f in the core in our tests, it missed measured volumes by 1.5% and five formation enthalpies by 0.1 eV per atom on average. Its competing phases and elements may have used one too. Put on one zero, their energies agreed within 0.13 meV per atom in nine of ten, but about one magnetic run in fifty ended in another state."}, "notes": ["A learned potential took the relaxation's first steps, and DFT finished it. No distortion of lower symmetry was looked for, except any that an order of spins or orbitals brings, so the crystal may be unstable against one.", "The values with spin–orbit coupling rest on a further run, with no atom moved. All the others leave it out. The coupling's change in the states at the Fermi level is from a coarse mesh of k-points, which in our tests left it up to 0.06 per eV per atom off.", "The hull is built from a list of measured and predicted phases of these elements, in the same method. Most of those were relaxed by a learned potential and then loosely by DFT, which in a few left the potential's cell as it was.", "The states at the Fermi level are averaged over about 0.1 eV.", "A label such as Nd1 counts that element's sites, in the structure's order.", "The formation energy is relative to double hcp Nd and fcc Ir.", "Our list of phases has no other structure of this formula, so none was compared.", "Nd is calculated as trivalent, with its 4f electrons held in the core, so their moment and levels are left out. Its PAW file is pslibrary's, regenerated with an added f projector that was set by agreement with VASP.", "Holding 4f in the core leaves false steps in formation energy from one lanthanide to the next. The energy above the hull mostly cancels these steps. A frozen 4f shell overstates the lanthanides' contraction. In our r²SCAN tests against measured cells, insulators' volumes were typically 2% too large with Pr or Nd and 1 to 2% too small with Dy to Tm, against 0.5% too large with Y, La or Lu.", "Its values with spin–orbit coupling are our DFT code's without it, plus the changes that VASP finds in r²SCAN, since our DFT code can't add it with our PAW files that hold 4f electrons in the core."], "values": {"formation_energy_eV_per_atom": -0.575, "energy_above_hull_meV_per_atom": 0, "band_gap_eV": 0.0, "states_at_fermi_level_per_eV_per_atom": 0.95, "unenhanced_sommerfeld_coefficient_mJ_per_K2_per_mol_of_atoms": 2.23, "density_g_per_cm3": 9.06, "volume_Å3_per_atom": 28.94, "magnetic_order_without_4f_moments": "none", "formation_energy_with_spin_orbit_eV_per_atom": -0.585, "band_gap_with_spin_orbit_eV": 0.0, "states_at_fermi_level_with_spin_orbit_per_eV_per_atom": 0.94, "dimensions_of_bonding": 3, "is_polar": false, "nearest_neighbours_Å": {"Nd–Ir": 2.82}, "neighbours": {"Nd1": "4 Ir (2 at 3.00 and 2 at 3.02 Å) and 8 Nd at 3.58 to 3.77 Å", "Nd2": "3 Ir (1 at 2.82, 1 at 2.92 and 1 at 3.60 Å, the nearest two 136° apart) and 7 Nd at 3.58 to 3.81 Å", "Nd3": "3 Ir (1 at 2.88, 1 at 3.01 and 1 at 3.23 Å) and 9 Nd at 3.59 to 3.81 Å", "Ir": "8 Nd at 2.82 to 3.60 Å"}, "lowest_mixture_of_other_formulas": [{"formula": "Nd3Ir", "space_group": "Pnma", "share_of_atoms": 0.571, "formation_energy_eV_per_atom": -0.501, "structure_is_from": "the Materials Project"}, {"formula": "Nd2Ir", "space_group": "Pnma", "share_of_atoms": 0.429, "formation_energy_eV_per_atom": -0.64, "structure_is_from": "Alexandria"}], "energy_above_that_mixture_meV_per_atom": -14}, "structure": {"cell": {"a": 16.611, "b": 6.717, "c": 7.308, "beta": 96.41}, "sites": [["Nd", "4e", 0, 0.0676, 0.25], ["Nd", "8f", 0.0925, 0.3891, 0.9167], ["Nd", "8f", 0.2175, 0.0666, 0.319], ["Ir", "8f", 0.1113, 0.2115, 0.5743]], "relaxed_in": "r²SCAN", "before_relaxation": {"source": "a calculated one from the Materials Project", "space_group": "C2/c", "cell": {"a": 16.607, "b": 6.72, "c": 7.298, "beta": 96.51}, "sites": [["Nd", "4e", 0, 0.0673, 0.25], ["Nd", "8f", 0.0925, 0.3875, 0.9179], ["Nd", "8f", 0.2175, 0.0675, 0.3185], ["Ir", "8f", 0.1114, 0.2121, 0.5741]]}}, "notes_on_the_results": {"notes": ["The relaxed crystal is itself among the listed phases, one from the Materials Project, and the Materials Project or the COD lists a sample in its space group.", "No lower state came from starting with parallel or opposed spins."]}, "run_times": {"relaxation_and_ground_state": ["The learned potential PET-OMat, first guess at the structure, which DFT may not use (14 atoms): 15 s on 4 vCPUs (AMD EPYC).", "Our DFT code, r²SCAN single point (14 atoms, 30 k-points, spin-polarised): 60 s on 4 vCPUs (AMD EPYC).", "Our DFT code, r²SCAN single point, 21 runs (14 atoms): from 10 s (100 k-points, light settings) to 60 s (100 k-points, spin-polarised, light settings) on 16 vCPUs (AMD EPYC), summing to 13 min.", "Our DFT code, r²SCAN relaxation (14 atoms, 100 k-points, 6 steps): 22 s on 16 vCPUs (AMD EPYC).", "Our DFT code, r²SCAN single point with band energies (14 atoms, 120 k-points, bands at 172 k-points): 25 s on 16 vCPUs (AMD EPYC)."]}}